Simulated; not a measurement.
{"formula": "CsZn2(BO3)Cl2", "space_group": "R32", "property": "refractive index and optical absorption", "method": {"name": "r²SCAN by independent particles, moved to HSE06's gap, without excitons, local fields, phonons or spin–orbit coupling", "program": "dft", "known_error": "In our tests on 54 crystals with direct gaps over 1.2 eV, it missed the refractive index measured below the gap by 3% on average, while Abbe numbers were about a quarter too high, and absorption near the edge was often only half the measured."}, "notes": ["The remaining notes are on the crystal's structure and ground state.", "The gap in r²SCAN is typically 20 to 30% too narrow, by our tests."], "structure": {"cell": {"a": 4.992, "c": 28.923}, "sites": [["Cs", "3a", 0, 0, 0], ["Zn", "6c", 0, 0, 0.1905], ["B", "3b", 0, 0, 0.5], ["O", "9e", 0.2755, 0, 0.5], ["Cl", "6c", 0, 0, 0.2687]], "relaxed_in": "r²SCAN", "starting_structure": "a calculated one from the Open Quantum Materials Database"}, "values": {"refractive_index_at_long_wavelengths": 1.56, "electronic_permittivity": 2.43, "refractive_index_at_589_nm": 1.57, "refractive_index_at_589_nm_by_polarisation": {"across c": 1.57, "along c": 1.58}, "birefringence_at_long_wavelengths": 0.015, "birefringence_at_589_nm": 0.017, "abbe_number": 54, "onset_of_direct_absorption_at_1_per_μm_eV": 6.02, "onset_above_band_gap_eV": 0.38, "onset_of_direct_absorption_at_10_per_μm_eV": 6.78, "direct_absorption_at_589_nm_per_μm": 0, "efficiency_of_an_ideal_solar_cell_0.5_μm_thick_by_direct_absorption_percent": 0.0}, "ground_state": {"method": "r²SCAN", "program": "dft", "energy_above_hull_meV_per_atom": 11, "magnetic_order": "none"}, "notes_on_the_results": {"notes": ["Every transition is moved up by 1.19 eV, which makes the least direct gap 6.00 eV, as in HSE06. The band gap in HSE06 is 5.63 eV, and without phonons nothing is absorbed between the two.", "The transition across r²SCAN's least direct gap, at Γ, is allowed: its Kane energy 2|p|²/m is 3.05 eV, as a mean over polarisations (4.6 across c and 0.00 along c). That is summed over the 2 transitions within about 0.03 eV of the lowest.", "Some polarisation reaches 1 per μm at 6.00 eV, and at 6.43 eV all of them do, a spread of 0.42 eV. By axis, it is first reached at 6.00 eV across c and 6.43 eV along c.", "Up to 13 eV, the mean ε₂, smoothed, has peaks of 2.6 at 10.1 eV and 3.0 at 11.3 eV.", "The onsets share the error of HSE06's gap. In our tests on crystals other than halides to which it gave 4 to 6 eV, HSE06 missed 14 measured band gaps by 0.4 eV on average, nearly always too narrow, and 28 edges of absorption by as much, either way."]}, "run_times": {"this_property": ["HSE06 single point with band energies (9 atoms, 32 k-points, bands at 1 k-point): 20 s on 16 vCPUs (AMD EPYC).", "r²SCAN single point with independent-particle optics, 2 runs (9 atoms, 100 k-points): 11 s (1 k-point for the optics, 23 empty bands) and 6.5 min (40 empty bands) on 4 vCPUs (AMD EPYC).", "Together these used 32 vCPU-minutes."]}}